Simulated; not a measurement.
{"formula": "GeS2", "space_group": "I4_1/acd", "property": "point defect", "of": {"defect": "As on Ge's site"}, "method": {"name": "DD-RSH-CAM supercell at one k-point, with the atoms held where r²SCAN+rVV10 left them after a search in PBEsol, and corrected for its size", "program": "VASP 6.6.1, with our DFT code for the band gap and the permittivities, and pydefect 0.10.1 for the correction", "known_error": "Seventeen donors' levels were 0.19 eV from measured ones on average, but the six deeper than 0.1 eV were 0.4 off and the worst 1.7."}, "notes": ["Charges from +1 to −1 were calculated, in a supercell of 48 atoms whose images lie 11.0 Å apart. There, at one mean-value k-point, away from Γ, VASP relaxed eleven defect structures with PBEsol, and then, with r²SCAN+rVV10, the best at each charge that the defect held. A relaxation stops, often at its first step in the second functional, once it is predicted to gain under 4 meV more in the first or 8 meV in the second, and that gain is counted. One that runs out of steps may have up to 50 meV left. The size correction (after Kumagai and Oba) uses a static permittivity of 6.4 to 6.8 by axis.", "Only the nearest neighbours are listed, so longer bonds may be left out.", "The remaining notes are on the crystal's structure and ground state.", "The gap in r²SCAN+rVV10 is typically 20 to 30% too narrow, by our tests."], "caution": "Some of these results are doubtful; see the notes after them.", "structure": {"origin_choice": 2, "cell": {"a": 11.046, "c": 18.837}, "sites": [["Ge", "32g", 0.0943, 0.1247, 0.3109], ["S", "16d", 0, 0.25, 0.0137], ["S", "16e", 0.2125, 0, 0.25], ["S", "32g", 0.0307, 0.0136, 0.8759]], "relaxed_in": "r²SCAN+rVV10", "starting_structure": "a calculated one from the Materials Project"}, "values": {"host_band_gap_eV": 4.12, "stable_charges": [1, 0, -1], "transition_levels": [{"charges": "+1/0", "above_valence_band_eV": 2.38, "below_conduction_band_eV": 1.74}, {"charges": "0/-1", "above_valence_band_eV": 2.63, "below_conduction_band_eV": 1.48}]}, "ground_state": {"method": "r²SCAN+rVV10", "program": "our DFT code", "energy_above_hull_meV_per_atom": 0, "magnetic_order": "none"}, "notes_on_the_results": {"notes": ["VASP then ran DD-RSH-CAM on three of the defect's structures and on the perfect cell, with the atoms held. Those are the states that were stable in r²SCAN or might become so, and the hybrid hasn't tested any other charge. The valence-band top is the perfect cell's highest level, moved by r²SCAN's step from its k-point to the true top, and the gap of 4.1 eV is DD-RSH-CAM's by our DFT code. DD-RSH-CAM's share of exact exchange falls from 100% at short range to 20% at long range, which is the inverse of the crystal's electronic permittivity, and is half way between at 0.4 Å.", "As the Fermi level rises through the gap, the defect's charge goes from +1 to 0, then −1. (+1/0) lies 2.38 eV above the valence-band top and 1.74 eV below the conduction-band bottom. (0/−1) lies 2.63 eV above the valence-band top and 1.48 eV below the conduction-band bottom.", "Counting from the valence-band top, the study from r²SCAN+rVV10's energies, in HSE06's gap of 3.4 eV, has (+1/0) at 1.71 eV; (0/−1) at 2.07 eV. That puts (+1/0) 1.65 eV and (0/−1) 1.28 eV below HSE06's conduction-band bottom.", "At a charge of +1, it has 4 S at 2.20 Å, where Ge had 4 S at 2.22 Å. At a charge of 0, with one unpaired electron and 91% of the atoms' spin on three S and one As, it has 4 S at 2.23 to 2.36 Å, where Ge had 4 S at 2.22 Å. At a charge of −1, it has 4 S at 2.27 to 2.61 Å, where Ge had 4 S at 2.22 Å, and lies 0.4 Å off the site.", "Another form of this crystal is 2 meV per atom lower, so this one may be unstable to a distortion that this supercell can't hold."]}, "run_times": {"this_property": ["Our DFT code, r²SCAN DFPT permittivity and Born charges with their ground state (48 atoms, 16 k-points, further k-points of its own for the field's response): 49 s on 16 vCPUs (AMD EPYC).", "Our DFT code, RPA@r²SCAN dielectric matrix at one q-point with its ground state (48 atoms, 1 k-point, 4,794 empty bands, 100 eV screening cutoff): 13 min on 16 vCPUs (AMD EPYC).", "Our DFT code, DD-RSH-CAM single point (48 atoms, 9 k-points): 3.5 min on 32 vCPUs (AMD EPYC).", "Our DFT code, DD-RSH-CAM's screened stand-in single point with band energies (48 atoms, 9 k-points, bands at 2 k-points): 5.8 min on 32 vCPUs (AMD EPYC).", "Our DFT code, r²SCAN single point (48 atoms, 2×2×2 k-mesh): 22 s on 4 vCPUs (AMD EPYC).", "Our DFT code, r²SCAN single point (48 atoms, 32 k-points): 20 s on 16 vCPUs (AMD EPYC).", "Our DFT code, r²SCAN single point with band energies, 4 runs (48 atoms): from 15 s (16 k-points, bands at 4 k-points) to 40 s (2×2×2 k-mesh, bands at 31 k-points) on 16 vCPUs (AMD EPYC), summing to 99 s.", "Our DFT code, HSE06 single point with band energies (48 atoms, 9 k-points, bands at 2 k-points): 3.8 min on 32 vCPUs (AMD EPYC).", "Our DFT code, r²SCAN DFPT Γ-point phonons, permittivity and Born charges with their ground state (48 atoms, 16 k-points, further k-points of its own for the field's response): 4.5 min on 16 vCPUs (AMD EPYC).", "pydefect, finite-size charge corrections, 12 runs: 2 to 3 s each on 4 vCPUs, summing to 29 s.", "Its runs, timed or not, include those on the perfect crystal, and the semilocal search for the defect's structures."]}}